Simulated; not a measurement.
{"formula": "LaY2ScS6", "space_group": "R3", "property": "Bader charges", "method": {"name": "r²SCAN+rVV10, with Bader's analysis of the density", "program": "our DFT code", "known_error": "In our tests on over 100 crystals, our DFT code's and VASP's mean charges of an element differed by 0.01 e in the median, and by about 0.3 e at most, in perchlorates, where our DFT code's match a calculation with all the electrons."}, "notes": ["A Bader charge is not an oxidation state: in a salt it's usually smaller, and in an alloy it also counts how the atoms share the space.", "Our own script averages the atoms' charges, and gives any maximum of the density on a bond between two like atoms of a non-metal or metalloid to those atoms.", "The remaining notes are on the crystal's structure and ground state.", "The gap in r²SCAN+rVV10 is typically 20 to 30% too narrow, by our tests."], "values": {"mean_charges_e": {"La": 1.95, "Y": 2.05, "Sc": 1.91, "S": -1.33}, "mean_basin_volumes_Å3": {"La": 21.7, "Y": 14.7, "Sc": 10.5, "S": 31.4}}, "structure": {"cell": {"a": 6.886, "c": 18.287}, "sites": [["La", "3a", 0, 0, 0], ["Y", "3a", 0, 0, 0.2064], ["Y", "3a", 0, 0, 0.7155], ["Sc", "3a", 0, 0, 0.5141], ["S", "9b", 0.0107, 0.362, 0.7784], ["S", "9b", 0.0606, 0.6923, 0.2758]], "relaxed_in": "r²SCAN+rVV10", "starting_structure": "a calculated one from the Alexandria database"}, "ground_state": {"method": "r²SCAN+rVV10", "program": "our DFT code", "energy_above_hull_meV_per_atom": 95, "magnetic_order": "none"}, "run_times": {"this_property": ["Our DFT code, r²SCAN+rVV10 single point with Bader charges (10 atoms, 196 k-points): 37 s on 4 vCPUs (AMD EPYC)."]}}